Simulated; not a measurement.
{"formula": "Bi2Mo2O9", "space_group": "P2_1/c", "property": "a calculation that gave no result", "of": "relaxed structure and ground state", "method": {"name": "LAK", "program": "VASP 6.6.1", "in_general": "The crystal is relaxed with density functional theory in VASP, a plane-wave PAW code, using LAK, a meta-GGA functional, with spin. DFT starts from a learned potential's guess (PET-MAD or PET-OMat) where that lies near the starting structure, and from the starting structure too where the guess goes far. A few collinear magnetic orders are tried wherever a moment survives, and the relaxation keeps the starting symmetry unless such an order lowers it. All this is at 0 K, for perfectly ordered crystals, without zero-point energy, spin–orbit coupling, a Hubbard U or long-range dispersion forces. VASP gives the energies, forces and stresses, and our own optimiser moves the atoms and the cell, with the stress corrected for the finite cutoff."}, "notes": ["Its times may leave out other runs that it had begun."], "structure": {"relaxed_in": null, "starting_structure": "a measured one from the Crystallography Open Database", "before_relaxation": {"space_group": "P2_1/c", "cell": {"a": 11.899, "b": 10.813, "c": 16.86, "beta": 134.76}, "sites": [["Bi", "4e", 0.0027, 0.1232, 0.2441], ["Bi", "4e", 0.3408, 0.6228, 0.253], ["Bi", "4e", 0.345, 0.6229, 0.6033], ["Bi", "4e", 0.3566, 0.1209, 0.6002], ["Mo", "4e", 0.0053, 0.625, 0.9216], ["Mo", "4e", 0.0079, 0.6272, 0.5893], ["Mo", "4e", 0.3301, 0.623, 0.9173], ["Mo", "4e", 0.3365, 0.1321, 0.9209], ["O", "4e", 0.075, 0.241, 0.674], ["O", "4e", 0.079, 0.505, 0.899], ["O", "4e", 0.091, 0.006, 0.907], ["O", "4e", 0.098, 0.74, 0.694], ["O", "4e", 0.137, 0.2, 0.038], ["O", "4e", 0.143, 0.056, 0.595], ["O", "4e", 0.158, 0.563, 0.605], ["O", "4e", 0.168, 0.687, 0.056], ["O", "4e", 0.211, 0.512, 0.808], ["O", "4e", 0.214, 0.249, 0.899], ["O", "4e", 0.22, 0.743, 0.909], ["O", "4e", 0.227, 0.011, 0.823], ["O", "4e", 0.432, 0.546, 0.044], ["O", "4e", 0.436, 0.066, 0.053], ["O", "4e", 0.449, 0.692, 0.903], ["O", "4e", 0.453, 0.187, 0.903], ["O", "4e", 0.467, 0.739, 0.752], ["O", "4e", 0.472, 0.007, 0.745]]}}, "notes_on_the_results": {"notes": ["It was stopped before it finished."]}, "run_times": {"this_calculation": ["The learned potential PET-MAD, first guess at the structure, which DFT may not use (104 atoms): 50 s on 4 vCPUs (AMD EPYC).", "VASP, LAK single point (104 atoms, 4 k-points, spin-polarised, light settings): 1.8 h on 16 vCPUs (Intel Xeon).", "VASP, LAK single point (104 atoms, 3×3×3 k-mesh): 92 min on 32 vCPUs (AMD EPYC).", "The learned potential PET-OMat, finite-difference Hessian to precondition DFT's relaxation (104 atoms): 70 s on 4 vCPUs (AMD EPYC).", "VASP, LAK relaxation (104 atoms, 4 k-points, 5 steps): 2.9 h on 32 vCPUs (AMD EPYC).", "VASP, LAK single point with band energies, unfinished, 2 runs (104 atoms): 10 h (8 k-points) and 10 h (3×3×3 k-mesh) on 32 vCPUs (AMD EPYC).", "Together these used 809 vCPU-hours."]}}